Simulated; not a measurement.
{"formula": "VIr2Al8", "space_group": "Immm", "property": "surface energy and work function", "of": {"face": "(0 1 1)", "terminations": ["V, with Al at 0.73 Å beneath it as cut", "Al, with Al at 0.21 Å and IrAl at 1.16 Å beneath it as cut"]}, "method": {"name": "r²SCAN on a slab", "program": "dft", "known_error": "In our r²SCAN tests, work functions were 0.2 eV too low on average and up to 0.7 (37 faces of 16 crystals), and five elements' mean surface energies within 21% of measurement; compounds' are untested."}, "notes": ["The surface stress is rough: in our test on one face of a metal, it went from 0.8 to 1.9 N/m with the mesh and the thickness.", "The cut breaks 30.2 Al–Al (2.86 to 2.87 Å), 22.6 V–Al (2.61 to 3.04 Å) and 7.5 Ir–Al (2.59 Å) bonds per nm², for the two new faces together.", "The slab's two sides differ, so its energy and stress are their means, and any pair of numbers is in the order of the terminations.", "The slab is bare and stoichiometric. A learned potential (PET-OMat) chose its cut and starting positions, from which r²SCAN relaxed it, with its middle held. A reconstruction may have been missed, and no other thickness was tried.", "The values leave out spin–orbit coupling."], "structure": {"cell": {"a": 3.962, "b": 7.46, "c": 11.116}, "sites": [["V", "2a", 0, 0, 0], ["Ir", "4i", 0, 0, 0.3001], ["Al", "4h", 0, 0.1901, 0.5], ["Al", "4j", 0.5, 0, 0.1522], ["Al", "8l", 0, 0.2762, 0.1585]], "relaxed_in": "r²SCAN", "starting_structure": "a calculated one from the Alexandria database", "slab": {"atoms": 22, "thickness_A": 12.4, "surface_cell": {"a": 3.96, "b": 6.98, "gamma": 73.5}}}, "values": {"mean_surface_energy_J_per_m2": 2.04, "work_function_eV": [3.36, 3.81], "mean_tensile_surface_stress_averaged_over_directions_N_per_m": 0.3, "outer_atoms_move_out_from_slab_middle_A": [{"V": -0.28}, {"Al": -0.39}]}, "ground_state": {"method": "r²SCAN", "program": "dft", "energy_above_hull_meV_per_atom": 10, "magnetic_order": "none"}, "notes_on_the_results": {"notes": ["Another cut of this face gives 1.95 J/m²."]}, "run_times": {"this_property": ["The learned potential PET-OMat, first guess at the structure, which DFT may not use (11 atoms): 10 s on 4 vCPUs (Intel Xeon).", "The learned potential PET-OMat, screening and relaxations of candidate slabs, 3 runs (at most 112 atoms): from 26 s (1 face) to 4.3 min (13 faces) on 16 vCPUs (AMD EPYC), summing to 5.9 min.", "r²SCAN relaxation in a fixed cell, 4 runs (cell with vacuum): from 28 s (22 atoms, 60 k-points, 5 steps) to 72 s (44 atoms, 30 k-points, 6 steps) on 16 vCPUs, summing to 3.5 min.", "r²SCAN single point, 8 runs: from 14 s (11 atoms, 1,200 k-points) to 96 s (55 atoms, 40 k-points, cell with vacuum) on 16 vCPUs, summing to 6.4 min.", "Together these used 4.2 vCPU-hours.", "These runs were for 4 cuts of its faces together."]}}